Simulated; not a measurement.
{"formula": "RbNbOBr2Cl2", "space_group": "C2", "property": "relaxed structure and formation energy", "method": {"name": "r²SCAN+rVV10", "program": "dft", "known_error": "On layered crystals in our tests, it missed measured formation enthalpies by 0.08 eV per atom and volumes by 1.9% on average. Its competing phases and elements may have used any of our builds. Put on one zero, their energies agreed within 0.13 meV per atom in nine of ten, but about one magnetic run in fifty ended in another state."}, "notes": ["A learned potential took the relaxation's first steps, and DFT finished it. No distortion of lower symmetry was looked for, except any that an order of spins or orbitals brings, so the crystal may be unstable against one.", "The hull is built from a list of measured and predicted phases of these elements, in the same method. Most of those were relaxed by a learned potential and then loosely by DFT, which in a few left the potential's cell as it was.", "In our tests the cohesive energies of 22 transition metals missed by 0.4 eV per atom on average, and a compound carries its elements' errors in proportion.", "Our list of phases has no other structure of this formula, so none was compared.", "The gap of a halide in r²SCAN+rVV10 is typically 25 to 35% too narrow, by our tests."], "values": {"formation_energy_eV_per_atom": -1.906, "energy_above_hull_meV_per_atom": 13, "cohesive_energy_eV_per_atom": 4.2, "band_gap_eV": 2.26, "gap_is_direct": true, "least_direct_gap_eV": 2.26, "density_g_per_cm3": 3.74, "volume_Å3_per_atom": 26.99, "magnetic_order": "none", "dimensions_of_bonding": 2, "is_polar": true, "nearest_neighbours_Å": {"Nb–O": 1.76, "Nb–Cl": 2.41, "Nb–Br": 2.54, "Rb–Cl": 3.32}, "neighbours": {"Rb": "4 Cl (2 at 3.32 and 2 at 3.34 Å) and 4 Br (2 at 3.39 and 2 at 3.42 Å) [RbCl₄Br₄ cube]", "Nb": "2 O at 1.76 and 2.28 Å, 2 Cl at 2.41 Å and 2 Br at 2.54 Å [NbO₂Cl₂Br₂ octahedron, uneven bonds, angles 83 to 97°]", "O": "2 Nb at 1.76 and 2.28 Å (180° apart)", "Br": "1 Nb at 2.54 Å and 2 Rb at 3.39 and 3.42 Å", "Cl": "1 Nb at 2.41 Å and 2 Rb at 3.32 and 3.34 Å"}, "shortest_distances_of_other_pairs_Å": {"Rb–O": 3.79}, "lowest_mixture_of_other_formulas": [{"formula": "Rb2Nb3O5Cl7", "space_group": "C2/c", "share_of_atoms": 0.486, "formation_energy_eV_per_atom": -2.375, "structure_is_from": "the Materials Project"}, {"formula": "RbNbBr6", "space_group": "C2/c", "share_of_atoms": 0.343, "formation_energy_eV_per_atom": -1.293, "structure_is_by_analogy": true}, {"formula": "RbNbCl6", "space_group": "C2/c", "share_of_atoms": 0.114, "formation_energy_eV_per_atom": -1.826, "structure_is_from": "the Materials Project"}, {"formula": "RbBr", "space_group": "Pm-3m", "share_of_atoms": 0.057, "formation_energy_eV_per_atom": -1.985, "structure_is_from": "the Materials Project"}], "energy_above_that_mixture_meV_per_atom": 13}, "structure": {"cell": {"a": 12.815, "b": 4.031, "c": 7.579, "beta": 105.22}, "sites": [["Rb", "2a", 0, 0, 0], ["Nb", "2b", 0, 0.4344, 0.5], ["O", "2b", 0, 0.9989, 0.5], ["Br", "4c", 0.148, 0.5068, 0.3356], ["Cl", "4c", 0.1339, 0.504, 0.7871]], "relaxed_in": "r²SCAN+rVV10", "before_relaxation": {"source": "a calculated one from the Open Quantum Materials Database", "space_group": "C2", "cell": {"a": 13.538, "b": 4.134, "c": 7.674, "beta": 107.75}, "sites": [["Rb", "2a", 0, 0, 0], ["Nb", "2b", 0, 0.43, 0.5], ["O", "2b", 0, 0.9987, 0.5], ["Br", "4c", 0.1428, 0.5067, 0.348], ["Cl", "4c", 0.1288, 0.503, 0.795]]}}, "notes_on_the_results": {"notes": ["Through its 2 O, 2 Br and 2 Cl, Nb shares corners with 2 Nb (Nb–O–Nb 180°). That count leaves out Rb.", "The strongest bonds, judged by their lengths, form layers, and the shortest contact between those is Br–Br at 3.70 Å.", "The formation energy is relative to bcc Rb, bcc Nb, O₂ molecules, solid Br₂ and Cl₂ molecules.", "The RbBr in the mixture lies 3 meV per atom below its usual form, which is in space group Fm-3m (COD 9009737).", "No moments survive from a start with parallel spins.", "The band gap is direct, at Γ."]}, "run_times": {"relaxation_and_ground_state": ["The learned potential PET-MAD, first guess at the structure, which DFT may not use (7 atoms): 12 s on 4 vCPUs (Intel Xeon).", "r²SCAN+rVV10 single point (7 atoms, 60 k-points, spin-polarised): 15 s on 4 vCPUs (Intel Xeon).", "r²SCAN+rVV10 relaxation (7 atoms, 60 k-points, 9 steps): 25 s on 4 vCPUs (Intel Xeon).", "r²SCAN+rVV10 relaxation (7 atoms, 225 k-points, 2 steps): 9 s on 16 vCPUs (Intel Xeon).", "r²SCAN+rVV10 single point with band energies, 2 runs (7 atoms, 60 k-points): 8 s (bands at 5 k-points) and 18 s (bands at 86 k-points) on 4 vCPUs (Intel Xeon).", "Together these used 7.6 vCPU-minutes."]}}